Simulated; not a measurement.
{"film": "amorphous InGaZnO₄ of low density (5.24 g/cm³)", "defect": "one added H", "method": "Plane-wave PAW DFT in VASP 6.6.1, with the potentials In_d, Ga_d_GW, Zn, O and H, at 450 eV, in a periodic amorphous cell of about 72 metal atoms, made self-consistent at the one k-point (¼, ¼, ¼). Each run begins with a rough one in PBEsol, which in a charged cell gives a BRMIX warning, as it starts from neutral atoms. Every run is a single point at a structure that r²SCAN relaxed in our DFT code, in a cell that a learned potential had quenched. A defect's structure is a minimum from a search about one site. It needn't be the lowest there, nor its charge the stable one. The cell has one defect for about 100 O, and a uniform background cancels any charge. Its O are matched to the perfect film's by the least movement, which also names any vacant site, and a distance from the defect is from the nearest of that site and its H. r²SCAN and LAK are meta-GGAs, and HSE06 is a screened hybrid. A shift is a core electron's binding energy, as XPS sees it, less its element's mean in the perfect cell. An initial-state shift has no hole, and is that of the depth of r²SCAN's 1s level, for the metals too. A shift with the hole comes from the cost in total energy of taking an electron from one atom's O 1s, In 3d, Ga 2p or Zn 2p shell and out of the cell, while the valence electrons relax, without spin, and the atoms and the other core electrons are held. That cost less the 1s level's depth is set against its mean over eight O, or two atoms of that metal, drawn at random from the perfect cell, and the difference is added to the initial-state shift. A defect's cell is aligned with the perfect one on the levels of the half of the atoms that lie furthest from the defect. The atoms described are any hydroxyl's O, the nearest metal to any H on metal and, where electrons are trapped, the nearby metal or pair of metals whose spheres gain most s electrons in r²SCAN. Beside an H, those must also match the metals that hold the electrons in our DFT code. If that leaves no O or no metal, the most changed one is added, which is that within 4 Å whose 1s level the defect moves most, up or down. In, Ga and Zn count as bonded to O within 2.65, 2.35 and 2.5 Å, and to H within 2.45, 2.2 and 2.25, and H to O within 1.3.", "film's_making": "The film is modelled by 8 cubic, periodic and stoichiometric cells of 168 atoms, with no surface and no hydrogen of their own. A learned potential cooled each from a melt, at 10 K/ps from 1,900 to 700 K, in a swollen box that it then released, which left it less dense, with wider voids. r²SCAN relaxed the cells to zero pressure, though a cube keeps a shear stress of about 1 GPa, and aged them: it put a vacancy (neutral, and +2) or a proton at each O, or a hydride beside each metal atom, relaxed, undid that and relaxed again, and kept any form that was over 0.04 eV lower with no O–O or metal–metal bond. A wider search can still find lower ones. A sputtered or ALD film isn't made so, and its structure may differ.", "known_errors": "An initial-state shift can have the wrong sign beside a defect: in our first 450 or so defects, r²SCAN's hole added 0.4 to 1.0 eV at a hydroxyl, and took 0.3 to 1.0 eV from a metal with trapped electrons, 0.2 ± 0.1 from a hydride's metal and 0.1 ± 0.2 from an O beside a vacancy. Beside a charged defect that was alone, with no free carriers, the shifts would be roughly 0.2 eV higher for each positive charge and lower for each negative one, which can be 100% of them, and that isn't added. The few drawn atoms leave the zero of the shifts with a hole unsure by about 0.04 eV, or 8% of a shift of 0.5 eV. In five defects' cells, a cutoff of 600 eV or four k-points moved r²SCAN's shifts by at most 0.01 eV, or 2% of their mean size. Between gases, such shifts were within about 5% of those of PySCF with all electrons, though each metal had only two or three gases. No larger cell was tried, and no second code has repeated a film.", "lab_check": "Against hydroxyls' measured O 1s shifts in eight crystalline hydroxides and oxyhydroxides, r²SCAN's were 14% (0.16 eV) off on average, mostly too small, which passes our bar of 25%. LAK's and HSE06's were 12% off. In amorphous InGaZnO₄, ZnGa₂O₄ and ZnAl₂O₄, seven separations of O 1s from a metal's line, less the same in that metal's own oxide, were 92% (0.23 eV) off in r²SCAN, which misses that bar, though the sources themselves scatter by 0.1 to 0.3 eV. The shifts of metal–metal bonds in GaSe and InSe had the right sign and were 33% too small, but are too few for a test. No shift at a vacancy or a hydride was checked.", "series": "XPS shifts: added H atoms in amorphous InGaZnO₄ of low density (5.24 g/cm³)", "cell": {"name": "cell 8, site 117, from a later search", "atoms_with_no_defect": "In24 Ga24 Zn24 O96", "side_Å": 13.34, "film's_density_g/cm³": 5.24}, "charge": "+1", "hydrogen_is": "a hydroxyl", "atoms_within_4_Å_of_the_defect_or_described_below,_by_their_numbers_in_this_cell,_xyz_in_Å": "H 168: 0.00 0.00 0.00; O 135: -0.59 -0.06 -0.76; O 130: 1.68 0.24 1.58; Zn 62: 0.27 -0.40 -2.43; Zn 65: -2.20 -1.17 -0.66; O 157: -1.07 -0.40 2.52; O 133: -1.50 -2.60 0.67; Ga 24: -0.82 -2.20 2.33; Zn 58: -2.74 0.32 2.00; In 21: 0.50 0.68 3.31; Ga 31: 2.74 1.78 1.72; O 117: 1.63 0.50 -3.31; O 107: -2.96 1.97 1.13; O 77: -0.55 -2.01 -3.09; O 149: -3.85 -0.61 0.47; O 79: 0.89 -2.54 2.88; Zn 61: 3.08 -0.89 2.30; O 154: -2.94 -1.00 -2.45", "about_this_form": ["The film doesn't go back once this defect is undone, so its changes include a lasting rearrangement."], "atoms": [{"line": "O 1s of atom 135", "is": "a hydroxyl's O", "neighbours_(and_how_many_O_each_metal_has)": "Zn at 1.91 Å (3 O), Zn at 1.95 Å (4 O); H at 0.968 Å", "from_the_defect_Å": 0.97, "in_the_perfect_film": "Zn at 1.87 Å (3 O), Zn at 1.92 Å (4 O), Zn at 1.92 Å (4 O)", "moved_from_there_Å": 0.58, "initial-state_shift_in_r²SCAN_eV": 0.01, "of_which_the_change_from_the_perfect_film_eV": 0.68, "shift_with_the_hole_eV": {"r²SCAN": 1.03, "LAK": 1.11, "HSE06": 1.01}}, {"line": "Zn 2p of atom 65", "is": "the most changed metal within 4 Å", "neighbours": "O at 1.94, 1.95, 2.08 and 2.08 Å; nearest metal Zn at 3.09 Å", "from_the_defect_Å": 2.57, "in_the_perfect_film": "O at 1.92, 2.03, 2.06 and 2.16 Å; nearest metal Zn at 2.83 Å", "moved_from_there_Å": 0.05, "initial-state_shift_in_r²SCAN_eV": 0.04, "of_which_the_change_from_the_perfect_film_eV": -0.22, "shift_with_the_hole_eV": {"r²SCAN": 0.16, "LAK": 0.19, "HSE06": 0.18}}], "other_atoms_within_4_Å": {"columns": "the atom (and its neighbours), its distance from the defect in Å, its initial-state shift in r²SCAN, and the change in that from the perfect film, in eV", "rows": ["O 130 (InGaZn) 2.32 -0.16 0.11", "Zn 62 (3 O) 2.48 0.04 -0.16", "O 157 (InGaZn) 2.77 -0.03 0.05", "O 133 (Ga2Zn) 3.08 0.26 -0.07", "Ga 24 (4 O) 3.31 0.11 -0.05", "Zn 58 (4 O) 3.41 -0.10 0.01", "In 21 (5 O) 3.42 0.05 -0.02", "Ga 31 (4 O) 3.69 -0.16 -0.07", "O 117 (InZn2) 3.72 -0.30 -0.07", "O 107 (In2Zn) 3.72 -0.27 -0.05", "O 77 (InGaZn) 3.73 -0.60 -0.37", "O 149 (InGaZn2) 3.93 0.50 0.09", "O 79 (InGaZn) 3.94 0.18 0.05", "Zn 61 (4 O) 3.95 0.35 0.17", "O 154 (Ga2Zn, was Ga2Zn2) 3.95 -0.70 -0.33"]}, "initial-state_shifts_in_r²SCAN_of_the_cell's_95_O_other_than_a_hydroxyl's": {"mean_change_from_the_perfect_film_of_the_9_within_4_Å_eV": -0.07, "greatest_eV": {"here": 0.77, "at_the_same_sites_in_the_perfect_film": 0.76}, "number_over_+0.8_eV": {"here": 0, "at_the_same_sites_in_the_perfect_film": 0}}, "rough_addition_to_the_shifts_beside_the_defect_if_it_were_alone,_with_no_background_or_free_carriers,_as_a_point_charge_in_the_film's_calculated_static_permittivity_eV": 0.25, "mean_seconds_for_one_hole_on_16_vCPUs,_with_the_last_two_starting_from_r²SCAN's_orbitals": {"the start in PBEsol": 242, "r²SCAN": 424, "LAK": 560, "HSE06": 2848}, "run_times": ["r²SCAN ground state, with core levels and field gradients, in VASP, 2 runs (168 to 169 atoms): 552 to 573 s each on 16 vCPUs (AMD EPYC).", "single points with a core hole in r²SCAN, then LAK, then HSE06, in VASP, 2 runs (169 atoms): 3,227 to 4,923 s each on 16 vCPUs (AMD EPYC, Intel Xeon).", "LAK ground state, with core levels and field gradients, in VASP (169 atoms): 858 s on 16 vCPUs (AMD EPYC).", "HSE06 ground state, with core levels and field gradients, in VASP (169 atoms): 4,262 s on 16 vCPUs (AMD EPYC)."]}